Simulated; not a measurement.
{"formula": "CsTlZnCl4", "space_group": "P2_1/m", "property": "effective masses", "method": {"name": "r²SCAN+rVV10 without spin–orbit coupling or phonons, as the bare bands' conductivity masses, averaged over each edge's carriers at 300 K", "program": "The DFT code and BoltzTraP2 26.3.1", "known_error": "Without spin–orbit coupling, masses in compounds of Tl, Pb, Bi, Po or At can be far off, and in our tests on two lead chalcogenides were about four times the measured ones or more."}, "notes": ["A carrier's mass is the harmonic mean over directions.", "The distance to the next band is the least at one k-point, among the states within 0.1 eV of the edge.", "Spin–orbit coupling on its heavy atoms can change the masses markedly.", "Coordinates of k are in the reciprocal axes of the conventional cell.", "The remaining notes are on the crystal's structure and ground state.", "Without spin–orbit coupling, the gap in r²SCAN+rVV10 of a halide of Tl or Pb is typically about 10% too narrow.", "With spin–orbit coupling a gap in r²SCAN+rVV10 is usually too narrow, so it needn't be nearer the real one than the gap without."], "values": {"electron_mass_mₑ": 0.75, "electron_masses_by_direction_mₑ": {"along a": 0.52, "along b": 0.52, "normal to the ab plane": 7.0}, "electron_density_of_states_mass_mₑ": 1.7, "effective_density_of_conduction_states_at_300_K_per_cm3": 5.4e+19, "conduction_bottom_at": "near k = (0.5, 0.32, −0.49)", "distance_to_the_next_conduction_band_eV": 0.19, "hole_mass_mₑ": 1.5, "hole_masses_by_direction_mₑ": {"at 5° from a": 0.64, "at 5° from the normal to the ab plane": 2.9, "along b": 6.9}, "hole_density_of_states_mass_mₑ": 2.3, "effective_density_of_valence_states_at_300_K_per_cm3": 8.6e+19, "valence_top_at": "zone-boundary point k = (0.5, 0, −0.5)", "distance_to_the_next_valence_band_eV": 0.07}, "structure": {"cell": {"a": 6.401, "b": 7.076, "c": 9.503, "beta": 105.54}, "sites": [["Cs", "2e", 0.2535, 0.25, 0.3994], ["Tl", "2e", 0.6647, 0.25, 0.9785], ["Zn", "2e", 0.1148, 0.25, 0.7825], ["Cl", "2e", 0.1707, 0.25, 0.0304], ["Cl", "2e", 0.7617, 0.25, 0.6628], ["Cl", "4f", 0.2785, -0.0097, 0.7252]], "relaxed_in": "r²SCAN+rVV10", "starting_structure": "a calculated one from the Alexandria database"}, "ground_state": {"method": "r²SCAN+rVV10", "program": "dft", "energy_above_hull_meV_per_atom": 0, "magnetic_order": "none"}, "run_times": {"this_property": ["r²SCAN+rVV10 single point with band energies, 6 runs (14 atoms, 24 k-points): from 8 s (bands at 48 k-points) to 21 s (bands at 320 k-points) on 16 vCPUs, summing to 73 s.", "r²SCAN+rVV10 single point with band energies (14 atoms, 24 k-points, bands at 1 k-point): 15 s on 4 vCPUs (Intel Xeon).", "BoltzTraP2, band interpolation and Boltzmann transport (14 atoms, 4 bands, 675 irreducible k-points): 19 s on 4 vCPUs (Intel Xeon).", "Together these used 22 vCPU-minutes."]}}